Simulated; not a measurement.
{"film": "amorphous In–Ga–Zn oxide (In:Ga:Zn = 2:1:3)", "defect": "one H in an oxygen vacancy", "method": "Plane-wave PAW DFT in VASP 6.6.1, with the potentials In_d, Ga_d_GW, Zn, O and H, at 450 eV, in a periodic amorphous cell of about 72 metal atoms, made self-consistent at the one k-point (¼, ¼, ¼). Each run begins with a rough one in PBEsol, which in a charged cell gives a BRMIX warning, as it starts from neutral atoms. Every run is a single point at a structure that r²SCAN relaxed in our DFT code, in a cell that a learned potential had quenched. A defect's structure is a minimum from a search about one site. It needn't be the lowest there, nor its charge the stable one. The cell has one defect for about 100 O, and a uniform background cancels any charge. Its O are matched to the perfect film's by the least movement, which also names any vacant site, and a distance from the defect is from the nearest of that site and its H. r²SCAN and LAK are meta-GGAs, and HSE06 is a screened hybrid. A quadrupole coupling, as NMR sees it, is C_Q = eQV_zz/h, where V_zz is the largest principal value in size of the electric field gradient at the nucleus, with the atoms at rest and no spin. η is that tensor's asymmetry, from 0 to 1, and near 1 the sign of C_Q means little. Q is 2.85783 for ²H, −25.58 for ¹⁷O, 772 for ¹¹⁵In, 107 for ⁷¹Ga and 122 for ⁶⁷Zn, in mb (Pyykkö, Mol. Phys. 116, 1328, 2018), the last good to 8%. The cores are frozen, so their polarisation is left out. The atoms described are any H, any hydroxyl's O, the nearest metal to any H on metal and, where electrons are trapped, the nearby metal or pair of metals whose spheres gain most s electrons in r²SCAN. Beside an H, those must also match the metals that hold the electrons in our DFT code. If that leaves no O or no metal, the most changed one is added, which is that within 4 Å whose 1s level the defect moves most, up or down. In, Ga and Zn count as bonded to O within 2.65, 2.35 and 2.5 Å, and to H within 2.45, 2.2 and 2.25, and H to O within 1.3.", "film's_making": "The film is modelled by 7 cubic, periodic and stoichiometric cells of 162 atoms, with no surface and no hydrogen of their own. A learned potential cooled each from a melt, at 10 K/ps from 1,900 to 700 K, at no pressure. 3 more of this film's cells were dropped for beginning to crystallise. r²SCAN relaxed the cells to zero pressure, though a cube keeps a shear stress of about 1 GPa, and aged them: it put a vacancy (neutral, and +2) or a proton at each O, or a hydride beside each metal atom, relaxed, undid that and relaxed again, and kept any form that was over 0.04 eV lower with no O–O or metal–metal bond. A wider search can still find lower ones. A sputtered or ALD film isn't made so, and its structure may differ.", "known_errors": "Against PySCF's r²SCAN with all electrons in 11 small molecules, the gradients at In, Ga and Zn were on average 10 to 12% too small with the usual potentials, and 2 to 4% with semicore ones, which free the next s and p shells. With either they were about 4% too small at O, and 3% too large at H. In four cells of amorphous InGaZnO₄, semicore potentials raised In's by 10%, Ga's by 9% and Zn's by 4%. No value here is corrected for that. In five defects' cells with the usual potentials, a cutoff of 600 eV or four k-points moved an element's in r²SCAN by under 1% on average. No larger cell was tried, and no second code has repeated a film.", "lab_check": "Against seven measured couplings of Zn, Ga and O in crystalline oxides and hydroxides, r²SCAN's median miss was 20%, which misses our bar of 15%, LAK's 20% and HSE06's 18%. r²SCAN's were 20 to 26% too small at three Ga, 43% at the one Zn, and up to 17% too large at three O. With semicore potentials, which we tried afterwards, its median miss was 18%. We found none at In or H, or in a film.", "series": "Quadrupole couplings: single H atoms in oxygen vacancies in amorphous In–Ga–Zn oxide (In:Ga:Zn = 2:1:3)", "cell": {"name": "cell 2, site 161", "atoms_with_no_defect": "In24 Ga12 Zn36 O90", "side_Å": 12.63, "film's_density_g/cm³": 6.06}, "charge": "+1", "hydrogen_is": "H on metal", "metals_about_the_vacant_site_in_the_perfect_film": "InGa2Zn", "atoms_within_4_Å_of_the_defect_or_described_below,_by_their_numbers_in_this_cell,_xyz_in_Å": "the vacant site: 0.12 0.19 0.01; H 161: 0.00 0.00 0.00; Ga 34: -0.42 -1.42 -0.57; Zn 53: -1.46 1.43 0.12; Ga 25: 2.24 0.25 -0.82; O 107: -0.99 0.85 2.01; O 117: 2.44 -0.24 0.90; In 18: 0.94 -0.03 2.48; O 123: 1.24 -0.03 -2.36; O 115: -1.53 -1.06 -2.05; O 160: -0.86 2.19 -1.64; O 147: -1.61 -2.25 0.61; O 142: 0.89 -2.54 -1.18; O 86: 2.26 2.15 -0.71; O 143: -3.22 0.31 -0.05; In 21: -0.77 0.68 -3.08; O 104: 0.83 -2.11 2.40; In 16: 0.74 3.50 -1.20; In 2: -3.07 -0.97 1.62; O 131: 0.40 3.76 0.83; O 148: 2.09 1.72 2.86; Zn 59: 1.34 -1.85 -3.04; Zn 56: -0.85 -2.85 2.40; In 12: 2.37 3.07 1.36; O 150: -2.57 2.96 0.59", "nuclei": [{"nucleus": "²H of atom 161", "is": "an H on metal", "neighbours_(and_how_many_O_each_metal_has)": "Ga at 1.58 Å (3 O), Zn at 2.05 Å (4 O); nearest O at 2.40 and 2.62 Å", "C_Q_MHz": {"r²SCAN": 0.066, "LAK": 0.068, "HSE06": 0.067}, "η": {"r²SCAN": 0.21, "LAK": 0.21, "HSE06": 0.24}}, {"nucleus": "¹⁷O of atom 117", "is": "the most changed O within 4 Å", "neighbours_(and_how_many_O_each_metal_has)": "Ga at 1.80 Å (4 O), In at 2.15 Å (5 O), In at 2.19 Å (5 O)", "from_the_defect_Å": 2.53, "in_the_perfect_film": "Ga at 1.82 Å (5 O), In at 2.09 Å (5 O), In at 2.17 Å (5 O)", "moved_from_there_Å": 0.15, "in_the_perfect_film_in_r²SCAN": {"C_Q_MHz": 4.69, "η": 0.71}, "C_Q_MHz": {"r²SCAN": 5.61, "LAK": 5.25, "HSE06": 5.85}, "η": {"r²SCAN": 0.47, "LAK": 0.49, "HSE06": 0.45}}, {"nucleus": "⁷¹Ga of atom 34", "is": "the nearest metal to an H on metal", "neighbours": "O at 1.83, 1.88 and 1.88 Å; H at 1.58 Å; nearest metal Zn at 2.89 Å", "from_the_defect_Å": 1.58, "in_the_perfect_film": "O at 1.83, 1.84, 1.86 and 1.87 Å; nearest metal Zn at 2.84 Å", "moved_from_there_Å": 0.05, "in_the_perfect_film_in_r²SCAN": {"C_Q_MHz": -8.4, "η": 0.75}, "C_Q_MHz": {"r²SCAN": -13.8, "LAK": -13.8, "HSE06": -14.0}, "η": {"r²SCAN": 0.57, "LAK": 0.57, "HSE06": 0.58}}], "other_atoms_within_4_Å": {"columns": "the atom (and its neighbours), its distance from the defect in Å, C_Q in MHz in the perfect film in r²SCAN, the same here in r²SCAN, LAK and HSE06, and η here in r²SCAN", "rows": ["Zn 53 (4 O and 1 H, was 5 O) 2.01 -25.3 16.1 16.6 16.7 0.54", "Ga 25 (4 O, was 5 O) 2.28 -30.3 -27.1 -27.4 -28.5 0.23", "O 107 (In2Zn, was In2Zn2) 2.38 3.04 3.51 3.25 3.74 0.08", "In 18 (5 O) 2.61 212 255 252 268 0.72", "O 123 (InGaZn) 2.63 4.41 4.84 -4.62 -4.99 0.99", "O 115 (InGaZn2) 2.77 2.19 1.93 1.84 2.07 0.61", "O 160 (In2Zn, was In3Zn) 2.77 -3.48 3.63 3.39 3.79 0.74", "O 147 (InGaZn2) 2.84 -2.57 -2.33 -2.24 -2.48 0.38", "O 142 (InGaZn) 2.94 4.39 -4.43 -4.14 -4.71 0.95", "O 86 (In2GaZn) 2.99 2.49 2.50 2.34 2.66 0.78", "O 143 (In2Zn2) 3.24 -2.15 -1.83 -1.81 -1.91 0.30", "In 21 (5 O) 3.25 -202 -195 -194 -206 0.59", "O 104 (InZn2) 3.30 5.56 5.47 5.09 5.67 0.31", "In 16 (5 O) 3.58 179 176 173 188 0.47", "In 2 (5 O) 3.60 239 240 238 252 0.69", "O 131 (In3Zn) 3.68 2.79 2.86 2.66 3.05 0.28", "O 148 (In2Zn) 3.79 -4.41 -4.47 -4.26 -4.74 0.42", "Zn 59 (4 O) 3.81 15.8 17.2 17.7 17.7 0.59", "Zn 56 (4 O) 3.82 -31.9 -31.8 -32.0 -33.5 0.67", "In 12 (5 O) 3.90 279 280 278 297 0.48", "O 150 (InZn3) 3.91 -2.95 -3.13 -3.01 -3.22 0.93"]}, "run_times": ["r²SCAN ground state, with core levels and field gradients, in VASP, 2 runs (162 atoms): 989 to 1,687 s each on 16 vCPUs (AMD EPYC, Intel Xeon).", "LAK ground state, with core levels and field gradients, in VASP (162 atoms): 742 s on 16 vCPUs (AMD EPYC).", "HSE06 ground state, with core levels and field gradients, in VASP (162 atoms): 3,413 s on 16 vCPUs (AMD EPYC)."]}